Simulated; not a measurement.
{"formula": "Ba3SrS4", "space_group": "Cmmm", "property": "electronic permittivity and Born charges", "method": {"name": "HSE06 perturbation theory, with the ions held, on the structure from r²SCAN+rVV10", "program": "dft", "known_error": "In our tests of HSE06 on 19 crystals without moments, the electronic permittivity was typically 2% from the measured one, and at worst 35% too low."}, "notes": ["The indices and the reflectance, at normal incidence, hold well below the gap and above the vibrations, and the polarisability is by Clausius and Mossotti's relation. A single permittivity is a mean over directions, and the single index and the reflectance follow from the mean electronic permittivity. The principal indices are listed lowest first, and the birefringence is their spread.", "Tensors have x along a and y in the plane of a and b, and a Born tensor is that of the atom at its site's listed position, with a row for each direction of the field. An element's sites are numbered in the structure's order.", "The structure's stability wasn't tested in HSE06.", "The remaining notes are on the crystal's structure and ground state.", "The gap in r²SCAN+rVV10 is typically 20 to 30% too narrow, by our tests."], "caution": "Some of these results are doubtful; see the notes after them.", "values": {"electronic_permittivity": 4.28, "refractive_index": 2.07, "principal_refractive_indices": [2.069, 2.069, 2.07], "birefringence": 0.001, "reflectance_below_the_gap": 0.121, "electronic_polarisability_Å3_per_formula_unit": 31.2, "electronic_permittivity_tensor": [[4.28, 0, 0], [0, 4.28, 0], [0, 0, 4.28]], "born_charges_e": [{"site": "Ba1", "mean": 2.55, "tensor": [[2.57, 0, 0], [0, 2.56, 0], [0, 0, 2.53]]}, {"site": "Ba2", "mean": 2.55, "tensor": [[2.55, -0.03, 0], [-0.03, 2.54, 0], [0, 0, 2.55]]}, {"site": "Sr", "mean": 2.4, "tensor": [[2.38, 0, 0], [0, 2.4, 0], [0, 0, 2.4]]}, {"site": "S1", "mean": -2.5, "tensor": [[-2.47, 0, 0], [0, -2.56, 0], [0, 0, -2.47]]}, {"site": "S2", "mean": -2.53, "tensor": [[-2.56, 0, 0], [0, -2.47, 0], [0, 0, -2.55]]}]}, "structure": {"cell": {"a": 8.916, "b": 12.602, "c": 4.456}, "sites": [["Ba", "2a", 0, 0, 0], ["Ba", "4f", 0.25, 0.25, 0.5], ["Sr", "2b", 0.5, 0, 0], ["S", "4h", 0.2591, 0, 0.5], ["S", "4i", 0, 0.255, 0]], "relaxed_in": "r²SCAN+rVV10", "starting_structure": "a calculated one from the Alexandria database"}, "ground_state": {"method": "r²SCAN+rVV10", "program": "dft", "energy_above_hull_meV_per_atom": 15, "magnetic_order": "none"}, "notes_on_the_results": {"notes": ["Those differ slightly, which adds to the error of any difference between the runs, and can by itself fail a check.", "The field's k-mesh was a little too coarse. So HSE06's response is corrected by two thirds of the change that r²SCAN shows from that mesh to a converged one, since HSE06's electronic permittivity changed by about that share in our tests. Uncorrected, the mean electronic permittivity is 4.23."]}, "run_times": {"this_property": ["HSE06 single point (8 atoms, 16 k-points): 15 s on 16 vCPUs (Intel Xeon).", "HSE06 DFPT permittivity and Born charges with their ground state (8 atoms, 16 k-points): 7.7 min on 16 vCPUs (Intel Xeon).", "r²SCAN DFPT permittivity and Born charges with their ground state (8 atoms, 16 k-points): 88 s on 4 vCPUs (Intel Xeon).", "r²SCAN DFPT permittivity and Born charges with their ground state (8 atoms, 54 k-points, further k-points of its own for the field's response): 13 s on 16 vCPUs (AMD EPYC).", "Together these used 2.3 vCPU-hours."]}}